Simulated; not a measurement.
{"formula": "NaAuC2", "space_group": "P4/mmm", "property": "relaxed structure and formation energy", "method": {"name": "r²SCAN", "program": "dft", "known_error": "On alloys and other crystals with few anions or none in our tests, it missed measured formation enthalpies by 0.05 eV per atom and volumes by 1.5% on average. Its competing phases and elements may have used any of our builds. Put on one zero, their energies agreed within 0.13 meV per atom in nine of ten, but about one magnetic run in fifty ended in another state."}, "notes": ["A learned potential took the relaxation's first steps, and DFT finished it. No distortion of lower symmetry was looked for, except any that an order of spins or orbitals brings, so the crystal may be unstable against one.", "The values with spin–orbit coupling rest on a further run, with no atom moved. All the others leave it out.", "The hull is built from a list of measured and predicted phases of these elements, in the same method. Most of those were relaxed by a learned potential and then loosely by DFT, which in a few left the potential's cell as it was.", "In our tests the cohesive energies of 22 transition metals missed by 0.4 eV per atom on average, and a compound carries its elements' errors in proportion.", "The formation energy is relative to bcc Na, fcc Au and graphite.", "Our list of phases has no other structure of this formula, so none was compared.", "In an intermetallic compound, boride, carbide or silicide of a transition metal, the gap in r²SCAN can be too wide as well as too narrow.", "With spin–orbit coupling a gap in r²SCAN is usually too narrow, so it needn't be nearer the real one than the gap without."], "values": {"formation_energy_eV_per_atom": 0.191, "energy_above_hull_meV_per_atom": 367, "cohesive_energy_eV_per_atom": 4.74, "band_gap_eV": 1.3, "gap_is_direct": false, "least_direct_gap_eV": 1.38, "density_g_per_cm3": 5.6, "volume_Å3_per_atom": 18.08, "magnetic_order": "none", "formation_energy_with_spin_orbit_eV_per_atom": 0.191, "band_gap_with_spin_orbit_eV": 1.18, "least_direct_gap_with_spin_orbit_eV": 1.28, "dimensions_of_bonding": 3, "is_polar": false, "nearest_neighbours_Å": {"C–C": 1.24, "Au–C": 1.98, "Na–C": 2.71}, "neighbours": {"Na": "8 C at 2.71 Å", "Au": "2 C at 1.98 Å (180° apart)", "C": "1 C at 1.24 Å, 1 Au at 1.98 Å (C–C–Au 180°) and 4 Na at 2.71 Å"}, "shortest_distances_of_other_pairs_Å": {"Na–Au": 3.7, "Na–Na": 3.73, "Au–Au": 3.73}, "lowest_mixture_of_other_formulas": [{"formula": "NaAu", "space_group": "P6_3/mmc", "share_of_atoms": 0.5, "formation_energy_eV_per_atom": -0.351, "structure_is_from": "Alexandria"}, {"formula": "C", "share_of_atoms": 0.5}], "energy_above_that_mixture_meV_per_atom": 367}, "structure": {"cell": {"a": 3.729, "c": 5.201}, "sites": [["Na", "1a", 0, 0, 0], ["Au", "1d", 0.5, 0.5, 0.5], ["C", "2h", 0.5, 0.5, 0.119]], "relaxed_in": "r²SCAN", "before_relaxation": {"source": "a calculated one from the Materials Project", "space_group": "P4/mmm", "cell": {"a": 3.811, "c": 5.246}, "sites": [["Na", "1a", 0, 0, 0], ["Au", "1d", 0.5, 0.5, 0.5], ["C", "2h", 0.5, 0.5, 0.1189]]}}, "notes_on_the_results": {"notes": ["Through its 8 C, Na shares faces with 4 Na, and edges with 4 Na. That count leaves out Au.", "The relaxed crystal is itself among the listed phases, one from the Materials Project, and the Materials Project or the COD lists a sample in its space group.", "No moments survive from a start with parallel spins.", "The band gap is indirect, from M to R. The least direct gap lies at R."]}, "run_times": {"relaxation_and_ground_state": ["r²SCAN single point, 3 runs (4 atoms): from 5 s (96 k-points) to 7 s (490 k-points) on 4 vCPUs (AMD EPYC), summing to 18 s.", "r²SCAN relaxation (4 atoms, 108 k-points, 6 steps): 6 s on 4 vCPUs (AMD EPYC).", "r²SCAN single point with band energies, 2 runs (4 atoms, 108 k-points): 6 s (bands at 36 k-points) and 7 s (bands at 99 k-points) on 4 vCPUs (AMD EPYC).", "r²SCAN+SOC single point with band energies, 2 runs (4 atoms, 96 k-points): 6 s (bands at 11 k-points) and 9 s (with a search for the band edges over many further k-points) on 4 vCPUs (AMD EPYC).", "Together these used 3.5 vCPU-minutes."]}}